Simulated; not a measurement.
{"film": "amorphous In–Ga–Zn oxide (In:Ga:Zn = 2:1:2)", "defect": "an oxygen vacancy", "method": "Plane-wave PAW DFT in VASP 6.6.1, with the potentials In_d, Ga_d_GW, Zn, O and H, at 450 eV, in a periodic amorphous cell of about 72 metal atoms, made self-consistent at the one k-point (¼, ¼, ¼). Each run begins with a rough one in PBEsol, which in a charged cell gives a BRMIX warning, as it starts from neutral atoms. Every run is a single point at a structure that r²SCAN relaxed in our DFT code, in a cell that a learned potential had quenched. A defect's structure is a minimum from a search about one site. It needn't be the lowest there, nor its charge the stable one. The cell has one defect for about 100 O, and a uniform background cancels any charge. Its O are matched to the perfect film's by the least movement, which also names any vacant site, and a distance from the defect is from the nearest of that site and its H. The O K edge is the absorption of X-rays by one O's 1s electron, in the dipole approximation, as the mean of three polarisations. The cell is made self-consistent, without spin, with a whole 1s electron or half of one taken from that O and from the cell, in the meta-GGA r²SCAN or LAK. With that density held, the empty levels are found at four special k-points. A line's energy is its level, plus the cost in total energy of the whole hole in the same functional, plus one constant for each method, which puts crystalline ZnO's highest peak at 537.6 eV, the median of seven published spectra, which span 1.1 eV. Lines are Gaussians, 1 eV wide at half height, and there are no vibrations or excitations of a second electron. Everything is for 528 to 548 eV. The edge is where the cross-section first reaches 0.25 Mb, the mean energy is weighted by it, and a peak is a maximum that stands out by 3% of the highest. An initial-state shift is the depth of r²SCAN's 1s level with no hole, less the mean in the perfect cell. For that, the levels of the half of the atoms that lie furthest from the defect are aligned with the perfect cell's. The O is the hydroxyl's, or at a vacancy the one within 4 Å whose level the vacancy changes most, up or down. It's compared with the O at the same site of the perfect film. A film's spectrum would be the mean over all its O. In, Ga and Zn count as bonded to O within 2.65, 2.35 and 2.5 Å, and to H within 2.45, 2.2 and 2.25, and H to O within 1.3.", "film's_making": "The film is modelled by 7 cubic, periodic and stoichiometric cells of 161 atoms, with no surface and no hydrogen of their own. A learned potential cooled each from a melt, at 10 K/ps from 1,900 to 700 K, at no pressure. 1 more of this film's cells was dropped for beginning to crystallise. r²SCAN relaxed the cells to zero pressure, though a cube keeps a shear stress of about 1 GPa, and aged them: it put a vacancy (neutral, and +2) or a proton at each O, or a hydride beside each metal atom, relaxed, undid that and relaxed again, and kept any form that was over 0.04 eV lower with no O–O or metal–metal bond. A wider search can still find lower ones. A sputtered or ALD film isn't made so, and its structure may differ.", "known_errors": "At three sites in r²SCAN with a whole hole, a 3×3×3 mesh in place of the four k-points changed the cross-section by 1% on average, and moved the edge and peaks by at most 0.1 eV, though a faint peak can come or go. No larger cell was tried, and no second code has repeated a spectrum.", "lab_check": "Six measured peaks of crystalline β-Ga₂O₃, In₂O₃ and Mg(OH)₂ were compared with our nearest ones. On the scale that we had fixed beforehand, from the highest peaks of ZnO and MgO, r²SCAN's with a whole hole were 1.0 eV off on average, or 30% of the peaks' spacing, which misses our bar of 15%. That matched different peaks of MgO, so after seeing the spectra we set the scale here on ZnO alone. On it the miss is 0.5 eV (15%) with a whole hole in either functional, which is no fresh test. Half a hole does as well on the oxides, but gives no separate first peak in the hydroxide. The heights weren't checked, and we found no measured spectrum of a film like these or of a defect.", "series": "O K edges: oxygen vacancies in amorphous In–Ga–Zn oxide (In:Ga:Zn = 2:1:2)", "cell": {"name": "cell 1, site 73", "atoms_with_no_defect": "In28 Ga14 Zn28 O91", "side_Å": 12.74, "film's_density_g/cm³": 6.03}, "charge": "0", "metals_about_the_vacant_site_in_the_perfect_film": "InGaZn", "atoms_within_4_Å_of_the_defect_or_described_below,_by_their_numbers_in_this_cell,_xyz_in_Å": "the vacant site: 0.00 0.00 0.00; Zn 63: 0.35 0.12 1.63; In 2: 1.44 0.51 -0.88; Ga 30: -1.43 1.78 -0.74; O 142: -2.53 0.39 -0.20; O 120: 0.29 2.36 -1.07; Zn 45: 1.64 -2.36 0.14; O 114: -0.82 -0.82 -2.64; O 83: -1.59 0.16 2.44; O 117: 0.84 1.97 2.24; O 104: 2.69 -1.23 -0.95; In 9: -2.69 -1.26 1.29; O 118: -1.92 -2.61 -0.05; In 5: -0.77 -2.75 -1.83; O 102: -1.65 3.01 0.68; O 77: 1.56 0.89 -3.03; O 100: 1.51 -0.37 3.17; Ga 37: 0.07 3.39 1.41; O 78: -2.05 1.77 -2.50; Zn 62: -2.59 1.81 2.01; O 122: 3.35 1.58 -0.89; O 81: 0.66 -3.80 -0.63; Ga 33: -2.62 -0.25 -2.90", "about_this_form": ["In r²SCAN this form's highest filled level lies 0.3 to 0.7 eV under the conduction edge. "], "O": "atom 142", "is": "the most changed O within 4 Å", "neighbours_(and_how_many_O_each_metal_has)": "Ga at 1.85 Å (4 O), Ga at 1.93 Å (5 O), In at 2.23 Å (5 O)", "from_the_defect_Å": 2.57, "in_the_perfect_film": "Ga at 1.86 Å (5 O), Ga at 1.91 Å (5 O), In at 2.15 Å (5 O)", "moved_from_there_Å": 0.19, "initial-state_shift_in_r²SCAN_eV": 0.08, "of_which_the_change_from_the_perfect_film_eV": 0.47, "absorption_in_the_perfect_film": {"cross-section_in_Mb_at_every_0.5_eV_from_528_eV": {"r²SCAN, whole hole": "0.00 0.00 0.00 0.00 0.00 0.01 0.05 0.11 0.20 0.33 0.47 0.63 0.89 1.09 1.04 0.86 0.68 0.57 0.54 0.65 0.84 0.81 0.66 0.59 0.58 0.60 0.65 0.75 0.74 0.62 0.51 0.44 0.39 0.36 0.36 0.34 0.32 0.29 0.29 0.34 0.38", "r²SCAN, half a hole": "0.00 0.00 0.00 0.00 0.02 0.05 0.09 0.16 0.24 0.34 0.40 0.50 0.77 1.09 1.12 0.92 0.74 0.64 0.65 0.83 0.98 0.93 0.81 0.70 0.66 0.68 0.76 0.87 0.92 0.84 0.71 0.59 0.50 0.46 0.44 0.42 0.36 0.33 0.37 0.42 0.43", "LAK, whole hole": "0.00 0.00 0.00 0.00 0.00 0.02 0.05 0.12 0.21 0.32 0.45 0.60 0.85 1.05 1.02 0.84 0.66 0.56 0.52 0.64 0.81 0.76 0.63 0.56 0.55 0.56 0.61 0.70 0.72 0.62 0.52 0.44 0.39 0.37 0.36 0.33 0.31 0.29 0.29 0.34 0.38"}, "peaks_in_eV_(and_Mb)": {"r²SCAN, whole hole": "534.6 (1.10), 538.2 (0.86), 541.7 (0.76)", "r²SCAN, half a hole": "534.8 (1.15), 538.1 (0.98), 541.9 (0.92)", "LAK, whole hole": "534.6 (1.07), 538.1 (0.82), 541.8 (0.73)"}, "edge_eV": {"r²SCAN, whole hole": 532.21, "r²SCAN, half a hole": 532.04, "LAK, whole hole": 532.21}, "mean_energy_eV": {"r²SCAN, whole hole": 538.93, "r²SCAN, half a hole": 539.24, "LAK, whole hole": 538.95}}, "absorption_with_the_defect": {"cross-section_in_Mb_at_every_0.5_eV_from_528_eV": {"r²SCAN, whole hole": "0.00 0.00 0.00 0.00 0.00 0.01 0.03 0.11 0.26 0.46 0.64 0.85 1.14 1.19 0.89 0.67 0.63 0.57 0.54 0.60 0.72 0.77 0.69 0.60 0.56 0.53 0.52 0.55 0.53 0.47 0.44 0.48 0.49 0.45 0.44 0.43 0.38 0.33 0.30 0.31 0.36", "r²SCAN, half a hole": "0.00 0.00 0.00 0.00 0.01 0.03 0.09 0.17 0.29 0.42 0.55 0.77 1.04 1.22 1.10 0.89 0.72 0.63 0.65 0.79 0.94 0.92 0.81 0.72 0.66 0.63 0.66 0.67 0.61 0.55 0.58 0.62 0.59 0.55 0.55 0.50 0.43 0.37 0.35 0.40 0.44", "LAK, whole hole": "0.00 0.00 0.00 0.00 0.00 0.01 0.04 0.12 0.28 0.46 0.61 0.82 1.09 1.12 0.86 0.68 0.63 0.56 0.52 0.58 0.69 0.73 0.66 0.57 0.53 0.52 0.50 0.53 0.51 0.45 0.43 0.47 0.49 0.44 0.44 0.44 0.37 0.32 0.30 0.31 0.35"}, "peaks_in_eV_(and_Mb)": {"r²SCAN, whole hole": "534.3 (1.22), 538.4 (0.77), 541.6 (0.56), 543.8 (0.49)", "r²SCAN, half a hole": "534.5 (1.22), 538.2 (0.95), 541.3 (0.67), 543.5 (0.62)", "LAK, whole hole": "534.3 (1.16), 538.4 (0.73), 543.8 (0.49)"}, "edge_eV": {"r²SCAN, whole hole": 531.96, "r²SCAN, half a hole": 531.86, "LAK, whole hole": 531.92}, "mean_energy_eV": {"r²SCAN, whole hole": 538.76, "r²SCAN, half a hole": 539.0, "LAK, whole hole": 538.78}}, "change_from_the_perfect_film_eV": {"edge": {"r²SCAN, whole hole": -0.25, "r²SCAN, half a hole": -0.19, "LAK, whole hole": -0.29}, "mean energy": {"r²SCAN, whole hole": -0.17, "r²SCAN, half a hole": -0.24, "LAK, whole hole": -0.17}}, "run_times": ["r²SCAN ground state, with core levels and field gradients, in VASP, 2 runs (160 to 161 atoms): 555 to 653 s each on 16 vCPUs (AMD EPYC, Intel Xeon).", "r²SCAN single point with a core hole, and its absorption at that density, in VASP, 2 runs (160 to 161 atoms): 1,659 to 2,112 s each on 16 vCPUs (Intel Xeon).", "r²SCAN single point with half a core hole, and its absorption at that density, in VASP, 2 runs (160 to 161 atoms): 1,911 to 2,161 s each on 16 vCPUs (AMD EPYC, Intel Xeon).", "LAK single point with a core hole, and its absorption at that density, in VASP, 2 runs (160 to 161 atoms): 2,259 to 2,314 s each on 16 vCPUs (AMD EPYC).", "LAK ground state, with core levels and field gradients, in VASP, 2 runs (160 to 161 atoms): 770 to 830 s each on 16 vCPUs (AMD EPYC)."]}